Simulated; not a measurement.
{"formula": "TaIr2Pd", "space_group": "P4/mmm", "property": "orbital make-up of the electronic states", "method": {"name": "r²SCAN, with Löwdin's projections of the states", "program": "our DFT code", "known_error": "In our tests on 61 crystals, our DFT code and VASP agreed within 0.05 eV on a centre and 1 point on a share nine times in ten, but another choice of orbitals often changes a share by 10 to 60% of itself, and typically moves a centre by 0.1 eV, or by 0.3 for an early metal's d and 0.7 for a metal's p."}, "notes": ["Our DFT code projects the states on free atoms' orbitals, made orthogonal by Löwdin's method, and our own script averages over energy, so counts and shares are approximate.", "A shell's centre is the mean energy of the middle 80% of its filled states, over all its element's atoms, and its marks are the means around their 10% and 90% points. Its count includes its share of the bonds, so a formally empty shell has one too.", "Energies are from the Fermi level, and states are counted down to −12 eV, or −17 for Ta 5d. A shell may have gaps between its marks, so its centre is a mean and needn't be a level. Weight in a distant band can pull a mark far out, and the centre too.", "Densities of states are of both spins, and are converged to about 5%, except beside narrow peaks and in dips. Those at the Fermi level are averaged over about 0.1 eV, so beside a steep edge they take in its tail.", "The rest of the states lies in shells that aren't named, such as most elements' outer s, or in no orbital, as between the atoms. Most metals' empty p shells aren't projected on, so their neighbours' counts and shares take in part of that weight.", "These states are calculated without spin–orbit coupling, which would split Ir 5d and Ta 5d."], "structure": {"cell": {"a": 3.962, "c": 3.806}, "sites": [["Ta", "1a", 0, 0, 0], ["Ir", "2e", 0, 0.5, 0.5], ["Pd", "1c", 0.5, 0.5, 0]], "relaxed_in": "r²SCAN", "starting_structure": "a calculated one from the Alexandria database"}, "values": {"filled_shells": {"Ta 5d": {"electrons_per_atom": 3.8, "centre_eV": -3.93, "lower_mark_eV": -6.5, "upper_mark_eV": -1.4}, "Ir 5d": {"electrons_per_atom": 7.9, "centre_eV": -3.49, "lower_mark_eV": -6.1, "upper_mark_eV": -1.1}, "Pd 4d": {"electrons_per_atom": 9.1, "centre_eV": -4.25, "lower_mark_eV": -6.3, "upper_mark_eV": -1.9}}, "states_at_the_fermi_level_per_eV_per_atom": 0.67, "mean_states_per_eV_per_atom_in_ranges_from_the_fermi_level": {"−1.5 to 0 eV": 0.63, "−0.3 to 0 eV": 0.58, "0 to 0.3 eV": 0.6, "0 to 1.5 eV": 0.67}, "shares_at_the_fermi_level_percent": {"Ir 5d": 68, "Pd 4d": 22, "Ta 5d": 6, "the rest": 4}, "states_at_the_fermi_level_per_eV_per_atom_of_its_element": {"Ta 5d": 0.16, "Ir 5d": 0.91, "Pd 4d": 0.59}}, "ground_state": {"method": "r²SCAN", "program": "our DFT code", "energy_above_hull_meV_per_atom": 105, "magnetic_order": "none"}, "notes_on_the_results": {"notes": ["Within 1.5 eV of the Fermi level the density of states, per eV and atom and averaged over about 0.1 eV, is highest (1.39) at the upper end of that range. Within 1.5 eV of the Fermi level it is lowest (0.18) at +0.50 eV."]}, "run_times": {"this_property": ["Our DFT code, r²SCAN single point with density of states (4 atoms, 9×9×9 k-mesh, 17×17×17 k-mesh for the density of states): 31 s on 4 vCPUs (Intel Xeon)."]}}